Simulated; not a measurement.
{"formula": "Li2AgCrCl6", "space_group": "R3", "property": "effective masses", "method": {"name": "r²SCAN+U without spin–orbit coupling or phonons, as the bare bands' conductivity masses, averaged over each edge's carriers at 300 K", "program": "The DFT code and BoltzTraP2 26.3.1"}, "notes": ["A carrier's mass is the harmonic mean over directions.", "The distance to the next band is the least at one k-point, among the states within 0.1 eV of the edge.", "A density-of-states mass is that of one band with both spins which would hold as many carriers.", "The moments are held in their order, which a real crystal may have lost at 300 K. Another order, even of nearly the same energy, can halve or double a heavy mass.", "These masses can depend strongly on the U, and with the same U two codes differed by a quarter in one of our tests. Real carriers in such a crystal may hop as small polarons, which are left out.", "Coordinates of k are in the reciprocal axes of the conventional cell.", "The remaining notes are on the crystal's structure and ground state.", "In our tests on five chlorides and bromides, the gap in r²SCAN with a U was up to 1.5 eV too narrow.", "r²SCAN+U can choose the wrong magnetic order, or give one to a crystal that really has none."], "caution": "Some of these results are doubtful; see the notes after them.", "structure": {"cell": {"a": 6.338, "c": 17.503}, "sites": [["Li", "3a", 0, 0, 0], ["Li", "3a", 0, 0, 0.4836], ["Ag", "3a", 0, 0, 0.1905], ["Cr", "3a", 0, 0, 0.6759], ["Cl", "9b", 0.0098, 0.318, 0.7508], ["Cl", "9b", 0.0211, 0.7143, 0.5939]], "relaxed_in": "r²SCAN+U (U = 1 eV on Cr)", "starting_structure": "a calculated one from the Alexandria database"}, "values": {"electron_mass_mₑ": 3.0, "electron_masses_by_direction_mₑ": {"in the ab plane": 3.9, "along c": 2.1}, "electron_density_of_states_mass_mₑ": 5.1, "effective_density_of_conduction_states_at_300_K_per_cm3": 2.9e+20, "conduction_bottom_at": "zone-boundary point k = (0, 0.5, 1)", "distance_to_the_next_conduction_band_of_its_spin_eV": 0.11, "distance_to_the_conduction_bottom_of_the_other_spin_eV": 1.18, "hole_mass_mₑ": 5.7, "hole_masses_by_direction_mₑ": {"in the ab plane": 5.8, "along c": 5.6}, "hole_density_of_states_mass_mₑ": 7.7, "effective_density_of_valence_states_at_300_K_per_cm3": 5.3e+20, "valence_top_at": "zone-boundary point k = (0.5, 0, 0.5)", "distance_to_the_next_valence_band_of_its_spin_eV": 0.03, "distance_to_the_valence_top_of_the_other_spin_eV": 0.07}, "ground_state": {"method": "r²SCAN+U", "program": "dft", "energy_above_hull_meV_per_atom": 20, "magnetic_order": "ferromagnetic"}, "notes_on_the_results": {"on_the_method": {"known_error": "We have no test on magnets or on bands as narrow as its electrons' and holes', whose masses depend strongly on the functional and the U, and whose real carriers often hop as small polarons."}}, "run_times": {"this_property": ["r²SCAN+U single point with band energies, 6 runs (10 atoms, 256 k-points, spin-polarised): from 7 s (bands at 1 k-point) to 57 s (bands at 320 k-points) on 16 vCPUs, summing to 2.8 min.", "BoltzTraP2, band interpolation and Boltzmann transport (10 atoms, 6 bands, 330 irreducible k-points): 5 s on 4 vCPUs (AMD EPYC).", "Together these used 46 vCPU-minutes."]}}